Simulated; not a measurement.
{"property": "formation energy and charge levels of a defect in a 2D semiconductor or insulator", "host": "monolayer HfS₂ (1T)", "formula": "HfS2", "defect": "Cr on a site of S", "symbol": "Cr_S", "series": ["Atoms on a site of S, in monolayer HfS₂, with what is put in changing", "Monolayers with Cr on the site of an anion, with the host changing"], "method": "Plane-wave PAW DFT in our DFT code, on a free-standing monolayer that repeats only in its plane, with no symmetry and no vibrations. r²SCAN+rVV10 made 108 rough relaxations in a cell of 36 sites at one k-point, from different sites, remade bonds, random moves and net spins, and from the lowest neutral shapes among 120 relaxations in a learned potential. The search had no starts from the learned potential PET-MAD. In 3,051 other cases its starts gave a neutral form over 0.1 eV (4% of a typical gap) below the other first starts' in 1.0%, and such a form of another defect in 2.4%. That test covered only neutral states. r²SCAN+rVV10 relaxed the lowest few at each charge in the main cell of 108 sites at Γ, and HSE06, which has no dispersion here, relaxed the lowest few of those, and each charge's shape at the next. r²SCAN+rVV10 also tried HSE06's lowest. rev-vdW-DF2 relaxed only r²SCAN+rVV10's lowest, or failing that HSE06's. Each of these three functionals has its own lattice, which is held. Forces were brought under 0.025 eV/Å. The charges from −2 to +2 were tried. The screened hybrid is a single point on HSE06's structure. It is r²SCAN with a share of exact exchange that follows the sheet's calculated screening, from 10% at short range to 100% at long range. Spin–orbit coupling is only in the values that name it, which are single points with any moment along the normal. Each listed charge's lowest state in the main cell was tested by our DFT code's search for lower electronic states. A charged cell is corrected to a lone defect by our own form of the dielectric-slab correction (after Komsa and others, Phys. Rev. X 4, 031044), with r²SCAN+rVV10's static polarisabilities and the far atoms' potentials.", "lab_check_and_known_error": "This kind missed its lab check for levels, sites and ionisation energies, and passed it for the type of doping. The levels were measured by tunnelling in Mo and W dichalcogenides on substrates, while these sheets are free, and are themselves uncertain by 0.1 to 0.35 eV. With spin–orbit shifts added, HSE06's one-electron levels missed 21 measured depths by 0.30 eV on average (14% of the gap, against a mark of 10%), mostly by being shallower, and ordered 87% of clearly different pairs rightly. Its charge transition levels missed 12 by 0.29 eV (15%), the screened hybrid's by 0.27 (14%), and both ordered only 55% rightly. HSE06 had the measured type of doping in 24 of 26 cases, and the site, shape or spin in 10 of 14, some of them measured on thicker crystals, and two hosts' ionisation energies missed by 3% on average. Before doubtful measurements were set aside those were 25 of 29, 10 of 15 and, for three hosts, 6%. No formation energy was checked against a measurement. In r²SCAN+rVV10, and mostly in Mo and W dichalcogenides, a cell about twice as large moved formation energies and levels by 0.02 eV on average (under 1% of the mean energy or gap), though a shallow carrier's can move by 0.2. In that functional VASP repeated 49 formation energies to 0.02 eV on average (0.7% of their mean size), and 99 levels to under 0.01 eV (0.3% of the gap). In 59 cases from across this kind, a search with three times the starts found an HSE06 state that was over 0.1 eV lower (4% of a typical gap) at 10 of 195 charges, by up to 0.85 eV, though at none in a Mo or W dichalcogenide.", "definitions": "A defect counts as named while its guests stay near their sites and no other atom leaves its own by most of a bond. Other defects of the same atoms, such as swaps, weren't searched in full. Charge transition levels are thermodynamic, between the lowest shapes and spins found at each charge, and include the weakly screened energy of charging a sheet in vacuum. Of the band gaps, only the screened hybrid's and G₀W₀'s have that energy too, so a level just beyond another method's edge (a negative depth) can be inside a free sheet's gap. The screened hybrid's depths can be a few tenths of an eV too large, as its gap is mostly wider than G₀W₀'s and lacks spin–orbit coupling. A substrate or a dielectric would narrow the gap, and make donors and acceptors shallower. A carrier spreads over the cell if its mean weight on the outer half of the atoms is over 60% of that on all. A charge that is only such a carrier isn't counted, and a method that doesn't hold a charge has no value for its levels. A defect that is positive at mid-gap acts as a donor, and one that is negative as an acceptor, while a neutral one may still be a deep trap. There two charges are given where a level lies within 0.1 eV, and a neutral defect's spread carrier counts as given up. The screening length is 2π times the in-plane polarisability. One-electron levels are Kohn–Sham eigenvalues above that method's valence band, aligned by the far atoms with no charge correction. They're among the ten bands on either side of the last filled one, less those that spread over the cell. Without spin or spin–orbit coupling each holds two electrons. HSE06's solid reservoirs have r²SCAN+rVV10's cells, which are scaled to its own minimum unless they hold layers, chains or molecules. In a limit that is rich in one of the host's elements, the monolayer sets the other's, and no further compound is considered. A method in which the monolayer is unstable against its elements has no such limits. Heights count from the bent sheet, and nearest atoms are in Å from the defect's middle, with z along the normal. Moments are Hirshfeld's. A small v is a vacancy.", "notes": ["The functionals differ over magnetic metals, and HSE06 suits them least, so formation energies from metallic Cr are less sure, though the levels don't rest on that. In HSE06, r²SCAN+rVV10 and rev-vdW-DF2 that metal has 3.2, 2.4 and 0.7 μB, and a cohesion of 2.8, 3.7 and 4.3 eV an atom.", "Cr_S(0) has another spin within 0.05 eV in HSE06, so its spin is undecided.", "At the charge -1, HSE06 didn't hold a further electron at the defect.", "At the charge -2, r²SCAN+rVV10 didn't hold a further electron at the defect.", "The charge +3 wasn't tried, and may be stable too."], "host_values": {"lattice_constants_Å": {"HSE06": [3.649], "r²SCAN+rVV10": [3.633], "rev-vdW-DF2": [3.629]}, "bonds_in_HSE06_Å": {"Hf–S": [2.55]}, "band_gap_eV": {"HSE06": 2.18, "screened hybrid": 3.05, "r²SCAN+rVV10": 1.63, "rev-vdW-DF2": 1.22, "r²SCAN+rVV10 with spin–orbit coupling": 1.56, "G₀W₀ from r²SCAN, on HSE06's structure": 3.04}, "valence_band_from_the_vacuum_eV": {"HSE06": -7.06, "screened hybrid": -7.5, "r²SCAN+rVV10": -6.71, "rev-vdW-DF2": -6.52, "r²SCAN+rVV10 with spin–orbit coupling": -6.64}, "static_screening_length_in_r²SCAN+rVV10_Å": 101.8, "carriers_trapped_by_the_perfect_sheet": {"about": "In the same cells and methods, the sheet with no defect was searched for a pair of holes or of electrons that traps itself, from joined atoms and broken bonds, and in HSE06 for a single carrier, from a few distortions. A positive depth means that they are lower trapped than in the band, and a negative one that the state is metastable. No barrier to trapping was calculated, and none of this was checked against a measurement.", "states": [{"carriers": "two holes", "structure_in_HSE06": "Of the host's atoms, these have drawn together: S–S from 3.65 to 2.09 Å. Of the host's atoms, these have drawn apart: Hf–S from 2.55 to 3.66 Å (×2). The sheet bends by 0.2 Å across the cell.", "transition": "(+2/0)", "above_the_valence_band_eV": {"HSE06": -0.27, "screened hybrid": 0.06, "r²SCAN+rVV10": -0.7}}]}, "formation_energy_eV_per_formula_unit": {"HSE06": -5.32, "r²SCAN+rVV10": -5.21, "rev-vdW-DF2": -4.72}}, "formation_energy_when_neutral_eV": {"caution": "Some of these results are doubtful; see the notes after them.", "from bcc Cr and α-S": {"HSE06": 4.76, "r²SCAN+rVV10": 5.2, "rev-vdW-DF2": 5.3}, "on the two limits": "They are lower bounds, since a guest's own compounds with the host's elements may form first, which can raise them by several eV.", "Hf-rich, with Cr from bcc Cr": {"HSE06": 2.1, "r²SCAN+rVV10": 2.6, "rev-vdW-DF2": 2.94}, "S-rich, with Cr from bcc Cr": {"HSE06": 4.76, "r²SCAN+rVV10": 5.2, "rev-vdW-DF2": 5.3}, "notes_on_the_results": {"caution": ["A carrier spreads over the cell, so this value depends on the cell's size. In r²SCAN+rVV10 it moves by +0.16 eV from Γ to the zone's boundary."]}}, "charge_with_the_Fermi_level_at_mid_gap": {"HSE06": "+2 or +1", "screened hybrid": "+2 or +1", "r²SCAN+rVV10": "+1", "rev-vdW-DF2": "+1"}, "charges_stable_within_the_gap": {"HSE06": [2, 1, 0], "screened hybrid": [2, 1, 0]}, "charge_transition_levels": [{"transition": "(+2/+1)", "from_the_vacuum_eV": {"HSE06": -5.97, "screened hybrid": -5.97, "r²SCAN+rVV10": -6.0, "rev-vdW-DF2": -6.14, "r²SCAN+rVV10 with spin–orbit coupling": -6.0}, "above_the_valence_band_eV": {"HSE06": 1.09, "screened hybrid": 1.52, "r²SCAN+rVV10": 0.71, "rev-vdW-DF2": 0.38, "r²SCAN+rVV10 with spin–orbit coupling": 0.64}, "below_the_conduction_band_eV": {"HSE06": 1.09, "screened hybrid": 1.53, "r²SCAN+rVV10": 0.92, "rev-vdW-DF2": 0.84, "r²SCAN+rVV10 with spin–orbit coupling": 0.92}}, {"transition": "(+1/0)", "caution": "Some of these results are doubtful; see the notes after them.", "from_the_vacuum_eV": {"HSE06": -5.13, "screened hybrid": -5.11, "r²SCAN+rVV10": -5.3, "rev-vdW-DF2": -5.51, "r²SCAN+rVV10 with spin–orbit coupling": -5.3}, "above_the_valence_band_eV": {"HSE06": 1.93, "screened hybrid": 2.39, "r²SCAN+rVV10": 1.41, "rev-vdW-DF2": 1.01, "r²SCAN+rVV10 with spin–orbit coupling": 1.35}, "below_the_conduction_band_eV": {"HSE06": 0.26, "screened hybrid": 0.67, "r²SCAN+rVV10": 0.22, "rev-vdW-DF2": 0.22, "r²SCAN+rVV10 with spin–orbit coupling": 0.22}, "notes_on_the_results": {"caution": ["A carrier spreads over the cell, so this is a shallow, band-like level whose depth is mostly set by the cell's size, above all in the screened hybrid. In r²SCAN+rVV10 it moves by +0.06 eV from Γ to the zone's boundary."]}}], "agreement_of_the_methods": "HSE06, r²SCAN+rVV10 and rev-vdW-DF2 agree on the sign of the formation energy from the elements, and span 0.54 eV, or 10% of the largest. HSE06, screened hybrid, r²SCAN+rVV10 and rev-vdW-DF2 agree on its charge at mid-gap, though a level lies close to there. From the vacuum, the 4 functionals' (+2/+1) levels span 0.17 eV, or 8% of HSE06's gap. From the vacuum, the 4 functionals' (+1/0) levels span 0.40 eV, or 18% of HSE06's gap.", "states": [{"charge": 2, "method": "HSE06", "net_spin_μB": 6, "structure": "One Cr lies 0.61 Å beyond the sheet's outer plane of atoms, bridging two atoms, with 2 S at 2.51 Å and 3 Hf at 3.09 (×2) and 3.49 Å. A site of S is empty, and around it Hf–Hf is 4.00 (×2) and 4.05 Å, against 3.65 Å in the perfect sheet. The sheet bends by 0.3 Å across the cell.", "largest_moments_μB": ["Cr 4.74", "Hf 0.24", "Hf 0.24", "Hf 0.11", "S 0.09", "S 0.09", "S 0.07"], "Bader_charges_e": ["Cr +0.54"], "one_electron_levels_in_the_gap_eV": {"HSE06": ["0.02: up, filled, 49% on Cr, 47% on S", "0.37: up, filled, 71% on Cr, 22% on S, 6% on Hf", "1.00: up, filled, 41% on Cr, 31% on S, 29% on Hf", "2.08: down, empty, 55% on Hf, 36% on S, 9% on Cr"], "r²SCAN+rVV10 with spin–orbit coupling": ["0.02: filled", "0.18: filled", "0.56: filled", "0.75: filled", "1.46: empty"]}, "charge_correction_eV": 2.02, "nearest_atoms": ["Cr 0.00 0.71 1.81", "S 1.80 2.34 1.22", "S -1.80 2.34 1.22", "Hf 0.00 -3.03 -0.37", "Hf -2.02 0.42 -0.50", "Hf 2.02 0.42 -0.50", "Hf 0.00 3.54 -0.22", "S 1.75 -3.77 1.25", "S -1.75 -3.77 1.25", "S 3.54 -0.66 1.19", "S -3.54 -0.66 1.19", "S 0.00 1.39 -1.67", "S 1.80 -1.78 -1.64", "S -1.80 -1.78 -1.64"], "next_states_found": [{"higher_by_eV": {"HSE06": 0.09}, "net_spin_μB": 4, "structure": "One Cr lies 0.89 Å beyond the sheet's outer plane of atoms, bridging two atoms, with 2 S at 2.44 Å and 3 Hf at 3.26 (×2) and 3.52 Å. A site of S is empty, and around it Hf–Hf is 3.85 and 3.94 (×2) Å, against 3.65 Å in the perfect sheet. The sheet bends by 0.3 Å across the cell."}, {"higher_by_eV": {"HSE06": 0.17}, "net_spin_μB": 6, "structure": "One Cr lies 0.67 Å outwards and 0.98 Å sideways from a site of S, with 2 S at 2.73 Å and 3 Hf at 2.90 and 3.66 (×2) Å. The sheet bends by 0.3 Å across the cell."}]}, {"charge": 1, "method": "HSE06", "net_spin_μB": 5, "structure": "One Cr lies 0.55 Å outwards and 1.03 Å sideways from a site of S, with 2 S at 2.69 Å and 4 Hf at 2.97 (×2), 3.70 and 3.77 Å. The sheet bends by 0.3 Å across the cell.", "largest_moments_μB": ["Cr 4.52", "Hf 0.08", "Hf 0.08", "S 0.06", "S 0.06"], "Bader_charges_e": ["Cr +0.26"], "one_electron_levels_in_the_gap_eV": {"HSE06": ["0.00: up, filled, 59% on S, 35% on Cr, 6% on Hf", "0.10: up, filled, 60% on Cr, 36% on S, 5% on Hf", "0.43: up, filled, 75% on Cr, 20% on S, 5% on Hf", "0.96: up, filled, 43% on Cr, 29% on Hf, 27% on S", "1.05: down, filled, 44% on Hf, 33% on S, 23% on Cr"], "r²SCAN+rVV10 with spin–orbit coupling": ["0.18: filled", "0.26: filled", "0.72: filled", "0.80: filled", "0.83: filled"]}, "charge_correction_eV": 0.54, "nearest_atoms": ["Cr 0.00 0.51 1.72", "S -1.74 2.48 1.16", "S 1.74 2.48 1.16", "Hf 0.00 -2.64 -0.22", "Hf 1.89 0.55 -0.57", "Hf -1.89 0.54 -0.57", "S -3.51 -0.46 1.15", "S 3.51 -0.46 1.15", "S 1.79 -3.55 1.31", "S -1.79 -3.55 1.31", "S 0.00 1.66 -1.84", "Hf 0.00 3.71 -0.27", "S 1.82 -1.66 -1.70", "S -1.82 -1.66 -1.71"], "next_states_found": [{"higher_by_eV": {"HSE06": 0.04}, "net_spin_μB": 5, "structure": "One Cr lies 0.61 Å outwards and 0.16 Å sideways from a site of S, with 3 Hf at 3.07, 3.10 and 3.18 Å. The sheet bends by 0.3 Å across the cell."}]}, {"charge": 0, "method": "HSE06", "net_spin_μB": 4, "structure": "One Cr lies 0.55 Å outwards and 1.05 Å sideways from a site of S, with 2 S at 2.67 Å and 4 Hf at 2.95 (×2) and 3.71 (×2) Å. The sheet bends by 0.3 Å across the cell.", "largest_moments_μB": ["Cr 4.51", "S 0.06", "S 0.06", "Hf 0.05", "Hf 0.05"], "Bader_charges_e": ["Cr +0.23"], "electrons_spread_over_the_cell": 1, "one_electron_levels_in_the_gap_eV": {"HSE06": ["0.06: up, filled, 53% on Cr, 42% on S, 5% on Hf", "0.39: up, filled, 74% on Cr, 21% on S, 5% on Hf", "0.92: up, filled, 43% on Cr, 29% on Hf, 27% on S", "1.00: down, filled, 44% on Hf, 33% on S, 23% on Cr"], "r²SCAN+rVV10 with spin–orbit coupling": ["0.13: filled", "0.22: filled", "0.67: filled", "0.77 (×2): filled"]}, "nearest_atoms": ["Cr -0.46 -0.26 1.73", "Hf 2.29 1.32 -0.19", "S -1.26 -2.75 1.19", "S -3.02 0.28 1.19", "Hf 0.48 -1.90 -0.54", "Hf -1.40 1.37 -0.54", "S -1.35 3.28 1.17", "S 3.98 0.23 1.32", "S 2.19 3.33 1.32", "S 2.17 -2.81 1.17", "S -1.43 -0.83 -1.81", "Hf -3.19 -1.84 -0.24", "S 0.53 2.42 -1.68", "S 2.36 -0.75 -1.68"], "next_states_found": [{"higher_by_eV": {"HSE06": 0.02}, "net_spin_μB": 6, "structure": "One Cr lies 0.54 Å outwards and 1.06 Å sideways from a site of S, with 2 S at 2.67 Å and 4 Hf at 2.95 (×2), 3.71 and 3.73 Å. The sheet bends by 0.3 Å across the cell."}]}], "lowest_neutral_shapes_of_the_search": [{"method": "r²SCAN+rVV10, roughly, in the small cell", "above_the_lowest_eV": 0.0, "net_spin_μB": 4, "structure": "One Cr lies 0.48 Å outwards and 1.21 Å sideways from a site of S, with 2 S at 2.54 and 2.59 Å and 3 Hf at 2.88, 2.90 and 3.55 Å. From it, that site's other neighbours are 1 Hf at 3.79 Å."}, {"method": "r²SCAN+rVV10, roughly, in the small cell", "above_the_lowest_eV": 0.04, "net_spin_μB": 4, "structure": "One Cr lies 0.46 Å outwards and 0.83 Å sideways from a site of S, with 2 S at 2.75 Å and 3 Hf at 2.77 and 3.20 (×2) Å. The sheet bends by 0.1 Å across the cell."}, {"method": "r²SCAN+rVV10, roughly, in the small cell", "above_the_lowest_eV": 0.7, "net_spin_μB": 2, "structure": "One Cr lies 0.88 Å beyond the sheet's outer plane of atoms, bridging two atoms, with 2 S at 2.41 Å and 1 Hf at 2.80 Å. A site of S is empty, and around it Hf–Hf is 3.89 (×2) and 3.96 Å, against 3.63 Å in the perfect sheet."}, {"method": "r²SCAN+rVV10, roughly, in the small cell", "above_the_lowest_eV": 2.08, "net_spin_μB": 0, "structure": "One Cr lies 0.27 Å outwards and 1.26 Å sideways from a site of S, with 2 S at 2.38 Å and 3 Hf at 2.37, 3.25 and 3.27 Å. The sheet bends by 0.2 Å across the cell."}], "run_times": ["r²SCAN+rVV10 single point in our DFT code (36 atoms): 14 s on 4 vCPUs (AMD EPYC).", "r²SCAN+rVV10 rough relaxations of the search, up to eight in turn, in our DFT code, 20 runs (36 atoms): 115 to 1,899 s each on 4 vCPUs (AMD EPYC 9755).", "relaxations with a learned potential, and not DFT (36 atoms): 5 s on one shared H100.", "r²SCAN+rVV10 single point in our DFT code, 5 runs (108 atoms): 43 to 199 s each on 16 vCPUs (AMD EPYC, AMD EPYC 9755).", "r²SCAN+rVV10 relaxation in our DFT code, 16 runs (108 atoms): 238 to 559 s each on 16 vCPUs (AMD EPYC 9755, Intel Xeon 6975P-C).", "HSE06 single point in our DFT code (108 atoms): 17 s on one H200.", "HSE06 relaxation in our DFT code, 14 runs (108 atoms): 20 to 41 s each on one H100.", "HSE06 search for a lower electronic state in our DFT code, 5 runs (108 atoms): 45 to 66 s each on one H100.", "r²SCAN+rVV10 search for a lower electronic state in our DFT code, 5 runs (108 atoms): 428 to 696 s each on 16 vCPUs (AMD EPYC 9755, Intel Xeon 6975P-C, Intel Xeon Platinum 8488C).", "screened hybrid single point in our DFT code (108 atoms): 38 s on one H200.", "screened hybrid single point with a search for a lower electronic state in our DFT code, 3 runs (108 atoms): 111 to 176 s each on one H100.", "rev-vdW-DF2 single point in our DFT code (108 atoms): 30 s on 16 vCPUs (AMD EPYC).", "rev-vdW-DF2 relaxation with a search for a lower electronic state in our DFT code, 3 runs (108 atoms): 402 to 463 s each on 16 vCPUs (AMD EPYC 9755).", "r²SCAN+rVV10 spin–orbit single point in our DFT code (108 atoms): 22 s on one H100.", "r²SCAN+rVV10 spin–orbit single point with a search for a lower electronic state in our DFT code, 3 runs (108 atoms): 46 to 63 s each on one H100."]}